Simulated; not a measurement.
{"formula": "Ti3NbPd2", "space_group": "P4/mmm", "property": "relaxed structure and formation energy", "method": {"name": "r²SCAN", "program": "dft", "known_error": "On alloys and other crystals with few anions or none in our tests, it missed measured formation enthalpies by 0.05 eV per atom and volumes by 1.5% on average. Its competing phases and elements may have used any of our builds. Put on one zero, their energies agreed within 0.13 meV per atom in nine of ten, but about one magnetic run in fifty ended in another state."}, "notes": ["A learned potential took the relaxation's first steps, and DFT finished it. No distortion of lower symmetry was looked for, except any that an order of spins or orbitals brings, so the crystal may be unstable against one.", "The hull is built from a list of measured and predicted phases of these elements, in the same method. Most of those were relaxed by a learned potential and then loosely by DFT, which in a few left the potential's cell as it was.", "In our tests the cohesive energies of 22 transition metals missed by 0.4 eV per atom on average, and a compound carries its elements' errors in proportion.", "The states at the Fermi level are averaged over about 0.1 eV.", "A label such as Ti1 counts that element's sites, in the structure's order.", "The formation energy is relative to ω-Ti (lower in r²SCAN than its usual form), bcc Nb and fcc Pd (ferromagnetic in r²SCAN, unlike the real metal; the moments lower that metal by about 10 meV per Pd atom).", "Our list of phases has no other structure of this formula, so none was compared."], "values": {"formation_energy_eV_per_atom": -0.359, "energy_above_hull_meV_per_atom": 54, "cohesive_energy_eV_per_atom": 5.14, "band_gap_eV": 0.0, "states_at_fermi_level_per_eV_per_atom": 1.16, "unenhanced_sommerfeld_coefficient_mJ_per_K2_per_mol_of_atoms": 2.73, "density_g_per_cm3": 7.7, "volume_Å3_per_atom": 16.15, "magnetic_order": "none", "dimensions_of_bonding": 3, "is_polar": false, "nearest_neighbours_Å": {"Ti–Pd": 2.71, "Ti–Nb": 2.76}, "neighbours": {"Ti1": "8 Pd at 2.71 Å and 6 Ti (2 at 3.09 and 4 at 3.23 Å)", "Ti2": "4 Nb at 2.76 Å, 4 Pd at 2.81 Å and 6 Ti (1 at 3.09, 1 at 3.12 and 4 at 3.23 Å)", "Nb": "8 Ti at 2.76 Å, 2 Pd at 3.19 Å and 4 Nb at 3.23 Å", "Pd": "8 Ti (4 at 2.71 and 4 at 2.81 Å), 5 Pd (1 at 2.91 and 4 at 3.23 Å) and 1 Nb at 3.19 Å"}, "lowest_mixture_of_other_formulas": [{"formula": "Ti2Pd", "space_group": "I4/mmm", "share_of_atoms": 0.642, "formation_energy_eV_per_atom": -0.453, "structure_is_from": "the Materials Project"}, {"formula": "Ti2Pd3", "space_group": "Cmcm", "share_of_atoms": 0.181, "formation_energy_eV_per_atom": -0.616, "structure_is_from": "the Materials Project"}, {"formula": "Nb15Pd", "space_group": "Pm-3m", "share_of_atoms": 0.178, "formation_energy_eV_per_atom": -0.062, "structure_is_from": "our own calculations"}], "energy_above_that_mixture_meV_per_atom": 54}, "structure": {"cell": {"a": 3.228, "c": 9.299}, "sites": [["Ti", "1a", 0, 0, 0], ["Ti", "2g", 0, 0, 0.3323], ["Nb", "1d", 0.5, 0.5, 0.5], ["Pd", "2h", 0.5, 0.5, 0.1565]], "relaxed_in": "r²SCAN", "before_relaxation": {"source": "a calculated one from the Alexandria database", "space_group": "P4/mmm", "cell": {"a": 3.24, "c": 9.363}, "sites": [["Ti", "1a", 0, 0, 0], ["Ti", "2g", 0, 0, 0.3333], ["Nb", "1d", 0.5, 0.5, 0.5], ["Pd", "2h", 0.5, 0.5, 0.1578]]}}, "notes_on_the_results": {"notes": ["No lower state came from starting with parallel or opposed spins. The first, coarse run had moments, which died in the relaxation."]}, "run_times": {"relaxation_and_ground_state": ["The learned potential PET-MAD, first guess at the structure, which DFT may not use (6 atoms): 15 s on 4 vCPUs (AMD EPYC).", "r²SCAN single point, 21 runs: from 7 s (6 atoms, 324 k-points, light settings) to 34 s (12 atoms, 200 k-points, spin-polarised, light settings) on 4 vCPUs (AMD EPYC), summing to 5.2 min.", "r²SCAN single point (12 atoms, 512 k-points, spin-polarised): 19 s on 16 vCPUs (AMD EPYC).", "r²SCAN relaxation, 3 runs (spin-polarised, 5 steps): from 13 s (6 atoms, 384 k-points) to 23 s (12 atoms, 243 k-points) on 16 vCPUs (AMD EPYC), summing to 50 s.", "r²SCAN single point with band energies (6 atoms, 432 k-points, bands at 211 k-points): 17 s on 4 vCPUs (AMD EPYC).", "Together these used 41 vCPU-minutes."]}}